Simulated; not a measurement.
{"material": "amorphous SiO₂/largely crystalline HfO₂ with an oxide layer of 50% Nb and 50% Y", "family": "dipole layers between amorphous silica and largely crystalline hafnia", "design": {"dopant": "Nb", "codopant": "Y", "share": 50}, "added_cations_1e14_per_cm2": {"Nb": 3.63, "Y": 3.63}, "method": "Learned potentials made this structure. NEP89 quenched the two films, and PET-MAD relaxed them, and then, with every mass set to 25 u, melted the middle of the stack at 5000 K, held it at 3200 K for 4.5 ps, cooled it to 1400 K in 9 ps and then to 100 K, and relaxed it. r²SCAN at 500 eV (PAW, Γ point, dipole correction) then relaxed it for up to 12 steps, towards 0.12 eV/Å. Atoms tagged 0 stayed where the potentials put them, and those tagged 2 moved as one body. The undoped stacks' and crystalline oxides' values were calculated beforehand in the DFT code, with the same PAW files. A threshold shift is the vacuum step of a blank, which is the same stack with a layer of HfO₂, less this stack's.", "check_against_measurements": "This method missed its check: for six elements, differences between mean shifts were 0.32 V off, where 0.25 was allowed and predicting no change gives 0.44. That supports a large change's direction, and not its size. The other quantities are unchecked. No measured shift was compared for Nb. Measured with Y alone, in other stacks: −0.14 V for 0.1 nm of its oxide, and −0.22 V for 0.7 nm (Zheng et al., IEEE Transactions on Electron Devices, 2022).", "limits": "There is no silicon channel, gate metal or fixed charge, and the layer was put at the interface by hand. The potentials have no explicit long-range electrostatics. PET-MAD's energies favour large dipoles more than r²SCAN's do, so it probably exaggerates differences between layers. The slab's free faces can set its gap. The melt's height is fixed by an assumed volume for each oxide, which the added thickness mostly repeats.", "note": "This is one small glass. Its step scatters from glass to glass by 0.6 to 1.2 V, depending on the layer, so only the mean of many is a prediction. A state's shares are as the DFT code divides it among the atoms, and another division would give other shares.", "zero_of_the_shifts": "The blank only adds HfO₂ to HfO₂, which should shift nothing, yet its vacuum step lies 0.26 ± 0.05 V from that of the stack with no layer, for an unknown cause. So the zero of these shifts is unsure by about that much, and those from the blank were mostly more negative than the measured ones. This layer's mean shift is negative from the blank and positive from the stack with no layer, so the calculation doesn't show which way it moves a threshold.", "threshold_shift_of_all_cells_V": {"mean": -0.158, "standard_error": 0.061, "cells": 126, "mean_from_the_stack_with_no_layer": 0.104}, "r2SCAN": {"vacuum_step_hafnia_less_silica_eV": -1.696, "slab_gap_eV": 3.255, "highest_filled_state_shares": {"O": 0.95, "Si": 0.03, "Hf": 0.0, "Nb": 0.01, "Y": 0.02}, "lowest_empty_state_shares": {"O": 0.32, "Si": 0.01, "Hf": 0.02, "Nb": 0.64, "Y": 0.01}, "threshold_shift_V": -0.248, "largest_force_left_eV_per_angstrom": 0.113, "dopants": {"Nb": {"effective_coordination_number": 4.82, "oxygen_bond_angstrom": 1.938, "share_of_its_oxygens_on_Si": 0.58, "share_of_its_oxygens_on_Hf": 0.37}, "Y": {"effective_coordination_number": 5.13, "oxygen_bond_angstrom": 2.242, "share_of_its_oxygens_on_Si": 0.52, "share_of_its_oxygens_on_Hf": 0.43}}, "Si_O_Si_bridges": 37, "oxygens_on_one_Si": 22, "O_O_bonds": 0}, "structure_from_the_learned_potentials": {"cell_angstrom": [10.5, 10.5, 30.0], "elements": "O O O O O Si Si O Si Si Si Si O O O O O O Si O O O Si O Si Si O Si Si O O O O O O Si O O O O Si O O O O Si Si Si O O O Si Si Si O O O O O O O Si O O O Si O O Si Si O O Hf Hf O Hf Hf O Hf O O O O O Hf O O O O Hf O O Hf Hf Hf Hf Hf O Hf O O Hf Hf O O O O O O O O Hf O O Hf O Hf O O O O O Hf O O Hf O O O O O Hf O O O O Hf O Hf O O O Hf O O Nb O Y O O O O Y O Y Y O O O O O Nb Nb O O O Nb O", "tags": "111000101010110100111100010011000101110011101011010100111101110001110000212121122211121111122121111122212111222222222221211111122122211121121222111111111111111111111111", "positions_angstrom": [[7.924, 0.668, 10.455], [1.179, 7.762, 9.92], [10.17, 5.385, 14.145], [3.056, 2.138, 5.526], [9.836, 2.84, 7.819], [6.588, 8.017, 8.776], [7.873, 7.394, 11.317], [6.633, 6.939, 7.572], [2.691, 8.198, 9.534], [5.746, 5.693, 7.084], [6.339, 3.366, 11.426], [9.728, 3.36, 6.264], [9.945, 9.553, 10.364], [6.369, 2.29, 12.618], [7.892, 8.933, 8.621], [2.852, 8.531, 13.392], [4.562, 0.267, 6.693], [6.863, 2.815, 7.759], [6.008, 5.915, 12.966], [1.747, 10.18, 11.65], [7.942, 3.402, 10.951], [6.618, 7.374, 10.258], [1.737, 2.535, 6.36], [1.404, 1.349, 7.436], [3.181, 6.99, 6.939], [0.241, 6.459, 10.166], [0.522, 5.616, 8.768], [4.098, 9.515, 7.56], [9.089, 5.526, 15.37], [8.5, 6.981, 15.396], [2.936, 9.624, 8.712], [5.341, 8.984, 8.449], [10.031, 4.957, 6.39], [9.811, 0.65, 12.396], [1.696, 6.51, 6.538], [0.166, 9.792, 11.802], [3.506, 8.313, 10.9], [1.908, 4.307, 13.512], [3.284, 7.019, 8.574], [5.412, 4.876, 8.445], [3.147, 9.417, 12.051], [0.203, 1.902, 9.99], [5.649, 4.818, 11.802], [1.871, 3.975, 7.128], [5.136, 7.235, 13.433], [6.883, 3.196, 6.164], [0.517, 4.751, 12.871], [3.466, 5.989, 16.628], [3.531, 8.483, 6.437], [10.204, 3.391, 12.39], [0.426, 2.668, 5.404], [4.047, 8.097, 14.372], [5.512, 3.273, 8.559], [0.095, 1.511, 8.391], [9.187, 6.89, 10.475], [6.016, 5.009, 14.286], [0.67, 5.634, 11.512], [7.808, 8.814, 12.117], [6.562, 4.777, 6.035], [4.438, 10.34, 12.225], [10.474, 8.553, 12.766], [8.701, 10.084, 9.473], [9.449, 0.382, 8.294], [4.343, 6.039, 6.359], [8.344, 2.953, 5.556], [7.345, 0.541, 16.111], [5.52, 2.843, 10.108], [4.56, 9.468, 15.08], [0.892, 5.282, 7.23], [4.426, 1.811, 6.317], [4.299, 2.592, 7.74], [5.72, 2.302, 5.469], [7.455, 1.691, 24.166], [0.481, 2.65, 20.511], [2.202, 0.548, 24.585], [0.435, 7.861, 20.477], [3.954, 1.698, 24.166], [4.079, 4.685, 15.865], [7.451, 7.786, 20.45], [2.199, 5.802, 24.593], [0.451, 2.951, 22.587], [9.202, 8.241, 24.535], [0.546, 3.898, 18.971], [7.325, 9.058, 18.948], [3.915, 2.603, 20.422], [5.706, 0.548, 24.589], [0.048, 2.575, 16.034], [8.815, 0.74, 16.878], [2.229, 9.304, 20.943], [7.541, 2.569, 20.467], [2.373, 6.748, 20.466], [0.449, 5.477, 22.779], [3.949, 6.952, 24.163], [2.229, 10.368, 19.122], [9.202, 9.609, 23.057], [2.107, 5.214, 19.137], [5.62, 5.264, 19.063], [9.341, 1.514, 20.647], [9.33, 5.28, 19.166], [8.415, 3.377, 18.537], [9.199, 5.8, 24.596], [0.451, 1.694, 24.166], [5.703, 9.612, 23.06], [3.981, 9.188, 18.964], [5.701, 5.804, 24.593], [9.18, 9.192, 20.944], [0.543, 9.161, 19.001], [9.17, 4.067, 20.89], [7.454, 0.226, 22.768], [5.701, 2.99, 24.54], [9.202, 2.986, 24.549], [2.201, 9.615, 23.057], [2.198, 8.243, 24.529], [0.451, 8.203, 22.576], [7.452, 6.948, 24.165], [0.451, 0.23, 22.771], [9.201, 4.358, 23.074], [7.461, 2.949, 22.587], [5.698, 8.244, 24.535], [2.189, 1.486, 20.444], [3.952, 8.204, 22.577], [2.173, 4.04, 20.958], [4.035, 0.455, 16.308], [5.56, 1.495, 20.687], [4.004, 1.142, 18.474], [5.734, 10.49, 19.219], [9.204, 6.724, 20.678], [7.456, 8.198, 22.579], [3.951, 5.476, 22.78], [2.252, 1.386, 15.448], [3.955, 0.23, 22.773], [5.702, 4.364, 23.071], [2.203, 2.989, 24.541], [10.485, 9.837, 15.406], [5.703, 9.3, 20.957], [5.54, 6.764, 20.46], [0.45, 6.95, 24.163], [6.185, 4.331, 17.305], [3.955, 7.998, 20.537], [9.2, 0.543, 24.587], [6.041, 0.096, 16.988], [7.454, 5.476, 22.779], [2.199, 4.362, 23.07], [3.953, 2.951, 22.584], [4.088, 6.369, 18.09], [9.362, 2.155, 11.284], [7.52, 6.362, 12.54], [9.158, 10.426, 19.102], [2.295, 10.067, 17.046], [3.455, 7.186, 15.575], [0.596, 1.092, 18.319], [7.437, 10.332, 14.665], [6.489, 0.145, 12.436], [7.193, 2.186, 15.95], [2.158, 3.582, 15.433], [8.965, 8.693, 14.205], [7.476, 6.111, 18.969], [4.661, 2.242, 15.504], [9.573, 4.991, 16.884], [0.444, 6.447, 18.95], [5.933, 4.033, 20.679], [5.852, 3.725, 15.615], [0.748, 0.617, 16.387], [8.1, 4.174, 15.256], [3.868, 4.017, 19.027], [7.331, 1.187, 19.065], [8.847, 3.054, 16.735], [2.023, 5.317, 16.998]]}, "structure_after_r2SCAN": {"cell_angstrom": [10.5, 10.5, 30.0], "elements": "O O O O O Si Si O Si Si Si Si O O O O O O Si O O O Si O Si Si O Si Si O O O O O O Si O O O O Si O O O O Si Si Si O O O Si Si Si O O O O O O O Si O O O Si O O Si Si O O Hf Hf O Hf Hf O Hf O O O O O Hf O O O O Hf O O Hf Hf Hf Hf Hf O Hf O O Hf Hf O O O O O O O O Hf O O Hf O Hf O O O O O Hf O O Hf O O O O O Hf O O O O Hf O Hf O O O Hf O O Nb O Y O O O O Y O Y Y O O O O O Nb Nb O O O Nb O", "tags": "111000101010110100111100010011000101110011101011010100111101110001110000212121122211121111122121111122212111222222222221211111122122211121121222111111111111111111111111", "positions_angstrom": [[8.0, 0.568, 10.52], [1.266, 7.731, 9.991], [10.479, 5.281, 14.012], [3.056, 2.138, 5.526], [9.836, 2.84, 7.819], [6.588, 8.017, 8.776], [7.958, 7.291, 11.177], [6.633, 6.939, 7.572], [2.747, 8.199, 9.548], [5.746, 5.693, 7.084], [6.452, 3.174, 11.396], [9.728, 3.36, 6.264], [10.074, 9.546, 10.302], [6.428, 2.191, 12.705], [7.892, 8.933, 8.621], [3.015, 8.243, 13.377], [4.562, 0.267, 6.693], [6.863, 2.815, 7.759], [6.283, 5.669, 12.891], [1.876, 10.039, 11.754], [8.043, 3.205, 10.98], [6.647, 7.267, 10.203], [1.737, 2.535, 6.36], [1.404, 1.349, 7.436], [3.181, 6.99, 6.939], [0.34, 6.415, 10.169], [0.522, 5.616, 8.768], [4.098, 9.515, 7.56], [9.402, 5.004, 15.225], [8.693, 6.389, 15.45], [2.936, 9.624, 8.712], [5.341, 8.984, 8.449], [10.031, 4.957, 6.39], [9.971, 0.498, 12.416], [1.696, 6.51, 6.538], [0.281, 9.647, 11.772], [3.642, 8.281, 10.865], [2.152, 3.982, 13.27], [3.284, 7.019, 8.574], [5.412, 4.876, 8.445], [3.28, 9.259, 12.118], [0.291, 1.854, 9.98], [5.836, 4.649, 11.724], [1.871, 3.975, 7.128], [5.254, 6.844, 13.27], [6.883, 3.196, 6.164], [0.767, 4.568, 12.755], [3.886, 5.276, 16.25], [3.531, 8.483, 6.437], [10.339, 3.261, 12.359], [0.426, 2.668, 5.404], [4.213, 7.63, 14.266], [5.512, 3.273, 8.559], [0.095, 1.511, 8.391], [9.27, 6.807, 10.367], [6.619, 4.769, 14.155], [0.809, 5.512, 11.44], [7.939, 8.697, 11.949], [6.562, 4.777, 6.035], [4.569, 10.183, 12.353], [10.592, 8.302, 12.579], [8.765, 10.036, 9.479], [9.449, 0.382, 8.294], [4.343, 6.039, 6.359], [8.344, 2.953, 5.556], [7.731, -0.037, 15.843], [5.592, 2.726, 10.082], [4.95, 8.882, 14.955], [0.892, 5.282, 7.23], [4.426, 1.811, 6.317], [4.299, 2.592, 7.74], [5.72, 2.302, 5.469], [7.958, 0.624, 23.761], [0.968, 1.636, 20.074], [2.705, -0.519, 24.18], [0.934, 6.9, 20.071], [4.458, 0.631, 23.761], [4.536, 4.155, 15.253], [7.93, 6.816, 20.034], [2.702, 4.734, 24.188], [0.955, 1.884, 22.182], [9.705, 7.174, 24.13], [0.994, 2.958, 18.571], [7.784, 8.117, 18.536], [4.408, 1.638, 19.991], [6.21, -0.52, 24.184], [0.501, 1.876, 15.705], [9.203, 0.171, 16.568], [2.714, 8.278, 20.543], [8.043, 1.605, 20.086], [2.886, 5.751, 20.067], [0.953, 4.41, 22.374], [4.453, 5.884, 23.758], [2.688, 9.432, 18.776], [9.706, 8.542, 22.652], [2.578, 4.236, 18.751], [6.103, 4.329, 18.651], [9.834, 0.52, 20.26], [9.806, 4.349, 18.848], [8.761, 2.527, 18.139], [9.703, 4.732, 24.191], [0.955, 0.627, 23.761], [6.207, 8.545, 22.655], [4.456, 8.316, 18.583], [6.205, 4.736, 24.188], [9.671, 8.199, 20.518], [1.041, 8.229, 18.601], [9.675, 3.055, 20.507], [7.958, -0.841, 22.363], [6.205, 1.923, 24.135], [9.706, 1.919, 24.144], [2.704, 8.548, 22.652], [2.702, 7.175, 24.124], [0.954, 7.136, 22.171], [7.956, 5.881, 23.76], [0.954, -0.838, 22.366], [9.705, 3.291, 22.669], [7.965, 1.882, 22.182], [6.202, 7.177, 24.13], [2.68, 0.485, 20.132], [4.456, 7.136, 22.172], [2.671, 3.023, 20.53], [4.412, -0.091, 16.075], [6.028, 0.495, 20.334], [4.426, 0.331, 18.195], [6.219, 9.548, 18.873], [9.698, 5.751, 20.331], [7.96, 7.131, 22.174], [4.454, 4.409, 22.375], [2.644, 0.664, 15.104], [4.459, -0.838, 22.368], [6.205, 3.297, 22.666], [2.707, 1.922, 24.136], [10.784, 9.079, 15.289], [6.206, 8.278, 20.554], [6.013, 5.771, 20.073], [0.954, 5.883, 23.758], [6.612, 3.586, 16.784], [4.445, 7.019, 20.107], [9.704, -0.524, 24.182], [6.448, -0.458, 16.723], [7.957, 4.408, 22.374], [2.702, 3.295, 22.664], [4.457, 1.884, 22.179], [4.599, 5.514, 17.702], [9.494, 1.999, 11.32], [7.739, 6.28, 12.45], [9.627, 9.459, 18.699], [2.724, 9.373, 16.704], [3.65, 6.622, 15.408], [1.026, 0.251, 18.053], [7.765, 9.696, 14.438], [6.653, -0.089, 12.484], [7.623, 1.56, 15.446], [2.715, 2.856, 14.938], [9.155, 7.989, 14.049], [7.96, 5.193, 18.614], [4.988, 1.686, 15.175], [9.977, 4.28, 16.616], [0.936, 5.502, 18.583], [6.41, 3.03, 20.239], [6.305, 3.137, 15.06], [1.139, -0.084, 16.099], [8.606, 3.57, 14.854], [4.363, 3.103, 18.602], [7.838, 0.208, 18.748], [9.282, 2.369, 16.327], [2.54, 4.412, 16.627]]}, "run_times": ["melt and quench of 2 cells with the learned potential PET-MAD, 64 runs (168 atoms): 2,430 to 6,181 s each on 4 vCPUs (AMD EPYC, Intel Xeon).", "r²SCAN relaxation, 128 runs (168 atoms): 105 to 1,023 s each on 16 vCPUs (AMD EPYC, Intel Xeon).", "HSE06 single point, 4 runs (168 atoms): 433 to 1,474 s each on 16 vCPUs (AMD EPYC, Intel Xeon)."]}